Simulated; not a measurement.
{"formula": "Dy3CuGeS7", "space_group": "P6_3", "property": "dielectric response", "method": {"name": "r²SCAN perturbation theory, at 0 K", "program": "our DFT code", "known_error": "In our tests against measurements, in r²SCAN, electronic permittivities over 5, in transition metals' compounds, were typically 16% too high (12 crystals), and static ones under 20 in those compounds were 13% off (10, mostly measured at room temperature), but no tested crystal had 4f in the core without being an oxide."}, "notes": ["Our six compounds of Cu had electronic permittivities 15 to 38% too high.", "The indices and the reflectance, at normal incidence, hold well below the gap and above the vibrations, and the polarisability is by Clausius and Mossotti's relation. A single permittivity is a mean over directions, and the single index and the reflectance follow from the mean electronic permittivity. The principal indices are listed lowest first, and the birefringence is their spread.", "Tensors have x along a and y in the plane of a and b, and a Born tensor is that of the atom at its site's listed position, with a row for each direction of the field. An element's sites are numbered in the structure's order.", "The listed frequencies are harmonic, at Γ and transverse, with each degenerate set given once. Stability away from Γ wasn't calculated.", "The static permittivity is for a cell that keeps its shape, so it leaves out any part from a piezoelectric strain.", "The remaining notes are on the crystal's structure and ground state.", "Dy is calculated as trivalent, with its 4f electrons held in the core, so their moment and levels are left out. Its PAW file is pslibrary's, regenerated with an added f projector that was set by agreement with VASP.", "r²SCAN puts Cu's and Ag's filled d levels too high, so such a compound's gap is typically 0.6 to 1.1 eV too narrow, and can close."], "values": {"static_permittivity": 15.1, "electronic_permittivity": 7.13, "ionic_permittivity": 8.0, "refractive_index": 2.67, "principal_refractive_indices": [2.643, 2.683, 2.683], "birefringence": 0.04, "reflectance_below_the_gap": 0.207, "electronic_polarisability_Å3_per_formula_unit": 39.1, "static_permittivity_tensor": [[14.6, 0, 0], [0, 14.6, 0], [0, 0, 16.2]], "electronic_permittivity_tensor": [[7.2, 0, 0], [0, 7.2, 0], [0, 0, 6.99]], "born_charges_e": [{"site": "Dy", "mean": 4.01, "tensor": [[3.4, -0.15, 0.31], [-0.03, 4.88, 0.51], [0.17, -0.05, 3.74]]}, {"site": "Cu", "mean": 0.25, "tensor": [[0.17, -0.03, 0], [0.03, 0.17, 0], [0, 0, 0.42]]}, {"site": "Ge", "mean": 2.93, "tensor": [[2.76, 0.18, 0], [-0.18, 2.76, 0], [0, 0, 3.28]]}, {"site": "S1", "mean": -2.12, "tensor": [[-1.96, -0.06, 0], [0.06, -1.96, 0], [0, 0, -2.45]]}, {"site": "S2", "mean": -2.27, "tensor": [[-2.8, -0.09, 0.1], [-0.23, -1.58, -0.24], [0.03, -0.19, -2.43]]}, {"site": "S3", "mean": -2.09, "tensor": [[-2.42, 0.13, 0.13], [0.21, -2.13, -0.14], [0.29, -0.1, -1.73]]}], "infrared_active_frequencies_cm-1": [47, 71, 76, 102, 114, 126, 133, 144, 176, 179, 204, 213, 222, 238, 243, 256, 298, 324, 335, 370, 387, 428], "permittivity_that_each_adds": [0.2, 0.49, 0.05, 0.28, 0.51, 1.21, 0.37, 0.19, 1.3, 0.21, 0.11, 0.03, 0.48, 0.18, 1.88, 0.17, 0.04, 0.03, 0.01, 0.01, 0.18, 0.09], "other_optical_frequencies_cm-1": [75, 82, 84, 85, 87, 100, 113, 126, 129, 158, 190, 201, 216, 225, 243, 256, 258, 283, 284, 313, 333, 371, 398, 428], "highest_polar_longitudinal_frequency_cm-1": 438}, "structure": {"cell": {"a": 9.822, "c": 5.837}, "sites": [["Dy", "6c", 0.1357, 0.3582, 0], ["Cu", "2a", 0, 0, 0.0665], ["Ge", "2b", "1/3", "2/3", 0.4181], ["S", "2b", "1/3", "2/3", 0.7933], ["S", "6c", 0.1013, 0.2586, 0.5451], ["S", "6c", 0.0982, 0.577, 0.2587]], "relaxed_in": "r²SCAN", "starting_structure": "a calculated one from the Materials Project"}, "ground_state": {"method": "r²SCAN", "program": "our DFT code", "energy_above_hull_meV_per_atom": 0, "magnetic_order_without_4f_moments": "none"}, "notes_on_the_results": {"notes": ["Of the 8.00 that the ions add to the mean permittivity, 1.88 comes from the vibration at 243 cm⁻¹ (kinetic energy 85% S), 1.30 from that at 176 cm⁻¹ (71% S and 21% Dy) and 1.21 from that at 126 cm⁻¹ (42% Cu, 32% Dy and 25% S). The lowest vibration that adds 0.1 or more is at 47 cm⁻¹ (84% Dy and 13% S), and adds 0.20. The polar vibrations' mean frequency, weighted by what each adds and taken over inverse squares, is 130 cm⁻¹.", "The lowest optical vibration's kinetic energy is 84% Dy and 13% S, and the highest one's 73% S and 27% Ge."]}, "run_times": {"this_property": ["Our DFT code, r²SCAN DFPT Γ-point phonons, permittivity and Born charges with their ground state (24 atoms, 45 k-points, 288-point k-mesh for the field's response in a reduced basis): 33 min on 16 vCPUs (Intel Xeon)."]}}